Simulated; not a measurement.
{"formula": "NaCa2NpO6", "space_group": "R3", "property": "effective masses", "method": {"name": "r²SCAN without spin–orbit coupling or phonons, as the bare bands' conductivity masses, averaged over each edge's carriers at 300 K", "program": "The DFT code and BoltzTraP2 26.3.1"}, "notes": ["A carrier's mass is the harmonic mean over directions.", "The distance to the next band is the least at one k-point, among the states within 0.1 eV of the edge.", "Values are capped at 50 mₑ. A heavier mass is only rough, and the interpolation's noise can make it far too light.", "In reality an actinide's 5f bands are much changed by spin–orbit coupling and by correlation, which are left out, so the figures for any edge that is made of them are only a rough guide.", "Coordinates of k are in the reciprocal axes of the conventional cell.", "The remaining notes are on the crystal's structure and ground state.", "Where empty 5f levels set the gap, that in r²SCAN can be far narrower than a hybrid functional's, and we haven't tested it against measurement.", "With spin–orbit coupling a gap in r²SCAN is usually too narrow, so it needn't be nearer the real one than the gap without."], "caution": "Some of these results are doubtful; see the notes after them.", "structure": {"cell": {"a": 5.788, "c": 14.917}, "sites": [["Na", "3a", 0, 0, 0], ["Ca", "3a", 0, 0, 0.2147], ["Ca", "3a", 0, 0, 0.7275], ["Np", "3a", 0, 0, 0.5142], ["O", "9b", 0.0101, 0.7337, 0.5979], ["O", "9b", 0.0546, 0.3472, 0.1117]], "relaxed_in": "r²SCAN", "starting_structure": "a calculated one from the Alexandria database"}, "values": {"electron_mass_mₑ": "over 50", "electron_masses_by_direction_mₑ": {"in the ab plane": "over 50", "along c": "over 50"}, "electron_density_of_states_mass_mₑ": "over 50", "conduction_bottom_at": "zone-boundary point k = (0.5, 0, 0.5)", "distance_to_the_next_conduction_band_eV": 0.96, "hole_mass_mₑ": 8.5, "hole_masses_by_direction_mₑ": {"in the ab plane": 9.1, "along c": 7.7}, "hole_density_of_states_mass_mₑ": 20, "effective_density_of_valence_states_at_300_K_per_cm3": 2.2e+21, "valence_top_at": "zone-boundary point k = (0, 0, 1.5)", "distance_to_the_next_valence_band_eV": 0.01}, "ground_state": {"method": "r²SCAN", "program": "dft", "energy_above_hull_meV_per_atom": 53, "magnetic_order": "none"}, "notes_on_the_results": {"notes": ["Electrons, whose edge lies at the zone-boundary point k = (0.5, 0, 0.5): 4100 mₑ in the ab plane and 1400 along c, with a harmonic mean of 2500. Their density-of-states mass, with all bands and valleys, is 61 mₑ. At the edge's own wavevector, the next band lies 0.97 eV higher. Among the states within 0.1 eV of the edge, that vertical distance falls to about 0.96 eV.", "The valence band comes within 0.02 eV of its top at the zone-boundary point k = (0.5, 0, 0.5) too.", "The gap of these bands, 1.53 eV, is well under HSE06's with spin–orbit coupling, 2.89, so their edges may be other states than the real ones, or have other shapes."], "on_the_method": {"known_error": "We have no test on bands as narrow as its electrons' and holes', whose masses depend strongly on the functional, and whose real carriers often hop as small polarons."}}, "run_times": {"this_property": ["r²SCAN single point with band energies, 3 runs (10 atoms, 4×4×4 k-mesh): from 9 s (bands at 1 k-point) to 22 s (bands at 74 k-points) on 4 vCPUs (Intel Xeon), summing to 48 s.", "r²SCAN single point with band energies, 3 runs (10 atoms, 4×4×4 k-mesh): from 8 s to 19 s (both of those: bands at 320 k-points) on 16 vCPUs, summing to 36 s.", "BoltzTraP2, band interpolation and Boltzmann transport (10 atoms, 5 bands, 396 irreducible k-points): 7 s on 4 vCPUs (AMD EPYC).", "Together these used 13 vCPU-minutes."]}}